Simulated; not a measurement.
{"formula": "RbMgBi", "space_group": "P4/nmm", "property": "relaxed structure and formation energy", "method": {"name": "r²SCAN+rVV10", "program": "dft"}, "notes": ["A learned potential took the relaxation's first steps, and DFT finished it. No distortion of lower symmetry was looked for, except any that an order of spins or orbitals brings, so the crystal may be unstable against one.", "The values with spin–orbit coupling rest on a further run, with no atom moved. All the others leave it out. In our tests on four compounds of Pb, formation energies lay 0.12 eV per atom below measured enthalpies on average without the coupling, and 0.03 below with it.", "The hull is built from a list of measured and predicted phases of these elements, in the same method. Most of those were relaxed by a learned potential and then loosely by DFT, which in a few left the potential's cell as it was.", "Without spin–orbit coupling, which lowers free atoms of Tl, Pb, Bi and Po, the cohesive energy is too high.", "The formation energy is relative to bcc Rb, hcp Mg and rhombohedral Bi.", "Our list of phases has no other structure of this formula, so none was compared.", "Its two gaps alone don't show whether spin–orbit coupling has inverted the bands.", "Without spin–orbit coupling, the gap in r²SCAN+rVV10 of a compound of Pb, Bi or Po can be far wider than the real one, as it is in PbTe and Bi₂Te₃.", "With spin–orbit coupling a gap in r²SCAN+rVV10 is usually too narrow, unless the bands are inverted, so it needn't be nearer the real one than the gap without."], "structure": {"origin_choice": 2, "cell": {"a": 4.945, "c": 8.63}, "sites": [["Rb", "2c", 0.25, 0.25, 0.352], ["Mg", "2a", 0.75, 0.25, 0], ["Bi", "2c", 0.25, 0.25, 0.8043]], "relaxed_in": "r²SCAN+rVV10", "before_relaxation": {"source": "a calculated one, made by putting other elements into a structure from the Materials Project or the Crystallography Open Database and relaxing it with the learned potential PET-OMat", "space_group": "P4/nmm", "origin_choice": 2, "cell": {"a": 5.045, "c": 8.705}, "sites": [["Rb", "2c", 0.25, 0.25, 0.346], ["Mg", "2a", 0.75, 0.25, 0], ["Bi", "2c", 0.25, 0.25, 0.8037]]}}, "values": {"formation_energy_eV_per_atom": -0.618, "energy_above_hull_meV_per_atom": 0, "cohesive_energy_eV_per_atom": 2.35, "band_gap_eV": 0.85, "gap_is_direct": false, "least_direct_gap_eV": 0.91, "density_g_per_cm3": 5.02, "volume_Å3_per_atom": 35.18, "magnetic_order": "none", "formation_energy_with_spin_orbit_eV_per_atom": -0.596, "band_gap_with_spin_orbit_eV": 0.3, "least_direct_gap_with_spin_orbit_eV": 0.38, "dimensions_of_bonding": 3, "is_polar": false, "nearest_neighbours_Å": {"Mg–Bi": 2.99, "Rb–Bi": 3.75}, "neighbours": {"Rb": "5 Bi (4 at 3.75 and 1 at 3.90 Å), 4 Mg at 3.92 Å and 4 Rb at 4.33 Å", "Mg": "4 Bi at 2.99 Å, 4 Mg at 3.50 Å and 4 Rb at 3.92 Å", "Bi": "4 Mg at 2.99 Å and 5 Rb (4 at 3.75 and 1 at 3.90 Å)"}, "lowest_mixture_of_other_formulas": [{"formula": "RbMg4Bi3", "space_group": "P4/mmm", "share_of_atoms": 0.667, "formation_energy_eV_per_atom": -0.465, "structure_is_from": "OQMD"}, {"formula": "Rb3Bi", "space_group": "Fm-3m", "share_of_atoms": 0.333, "formation_energy_eV_per_atom": -0.48, "structure_is_from": "the Materials Project"}], "energy_above_that_mixture_meV_per_atom": -148}, "notes_on_the_results": {"notes": ["The relaxed crystal is itself among the listed phases, one built by analogy with a form of KMgBi.", "No moments survive from a start with parallel spins.", "The band gap is indirect, from Z to Γ. The least direct gap lies at Γ."], "on_the_method": {"known_error": "On compounds with a large volume per atom in our tests, it missed measured formation enthalpies by 0.06 eV per atom and volumes by 1.7% on average. Its competing phases and elements may have used any of our builds. Put on one zero, their energies agreed within 0.13 meV per atom in nine of ten, but about one magnetic run in fifty ended in another state."}}, "run_times": {"relaxation_and_ground_state": ["r²SCAN+rVV10 single point, 2 runs (6 atoms, 75 k-points): 11 s and 12 s (spin-polarised) on 4 vCPUs (Intel Xeon).", "r²SCAN+rVV10 relaxation, 2 runs (6 atoms): 13 s (192 k-points, 2 steps) and 18 s (96 k-points, 6 steps) on 4 vCPUs (Intel Xeon).", "r²SCAN+rVV10 single point with band energies, 2 runs (6 atoms, 100 k-points): 11 s (bands at 6 k-points) and 15 s (bands at 66 k-points) on 4 vCPUs (Intel Xeon).", "r²SCAN+rVV10+SOC single point with band energies, 2 runs (6 atoms, 75 k-points): 6 s (bands at 12 k-points) and 6 s (with a search for the band edges over many further k-points) on 16 vCPUs (Intel Xeon).", "Together these used 8.5 vCPU-minutes."]}}